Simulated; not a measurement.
{"formula": "Ca6Cu2Sn", "space_group": "Immm", "property": "plasma frequency and Fermi velocity", "method": {"name": "r²SCAN", "program": "The DFT code and BoltzTraP2 26.3.1", "known_error": "In our tests on 28 metals, its plasma frequencies missed the measured ones by 13% in the median and were mostly too high, most of all in the magnets Fe and FeSn, at 1.7 and 2.6 times the measured."}, "notes": ["BoltzTraP2 interpolated the bands from 512 irreducible k-points. The sums over the Fermi surface are at 300 K, without spin–orbit coupling. The plasma frequency is Drude's, unscreened. All electrons are taken to have one mean free path λ, which isn't calculated. Correlations that make electrons heavier are left out."], "values": {"plasma_frequency_eV": 1.71, "rms_fermi_velocity_1e5_m_per_s": 2.68, "resistivity_times_mean_free_path_1e-16_ohm_m2": 49.2, "lowest_plasma_frequency_eV": 1.6, "highest_plasma_frequency_eV": 1.77, "resistivity_times_mean_free_path_along_best_axis_1e-16_ohm_m2": 44.4, "resistivity_times_mean_free_path_along_worst_axis_1e-16_ohm_m2": 54.8}, "structure": {"cell": {"a": 9.702, "b": 10.337, "c": 10.548}, "sites": [["Ca", "8l", 0, 0.2979, 0.2356], ["Ca", "8m", 0.2038, 0, 0.1752], ["Ca", "8n", 0.2835, 0.3154, 0], ["Cu", "4g", 0, 0.1224, 0], ["Cu", "4i", 0, 0, 0.3864], ["Sn", "2b", 0, 0.5, 0.5], ["Sn", "2d", 0.5, 0, 0.5]], "relaxed_in": "r²SCAN", "starting_structure": "a calculated one from the Alexandria database"}, "ground_state": {"method": "r²SCAN", "program": "dft", "energy_above_hull_meV_per_atom": 47, "magnetic_order": "none"}, "notes_on_the_results": {"notes": ["The plasma frequency is 1.77 eV along a, 1.75 along b and 1.60 along c, with a root mean square of 1.71. On their own k-mesh, these sums have 0.46 states per eV and atom at the Fermi level.", "The resistivity times λ is 44.4 × 10⁻¹⁶ Ω m² along a, 49.3 along b and 54.8 along c, with a harmonic mean of 49.2."]}, "run_times": {"this_property": ["r²SCAN single point with band energies, 7 runs (18 atoms, 96 k-points): from 20 s (bands at 89 k-points) to 85 s (bands at 320 k-points) on 16 vCPUs, summing to 5.3 min.", "BoltzTraP2, band interpolation and Boltzmann transport, 4 runs (18 atoms, 11 bands): from 2 s (38 irreducible k-points) to 3 s (512 irreducible k-points) on 4 vCPUs (Intel Xeon), summing to 9 s.", "Together these used 86 vCPU-minutes."]}}